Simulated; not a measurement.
{"step": "SiH3Cl* → SiH2Cl* + H*", "covered_by": "Ti*, 24 in the cell, or 17.6 a nm²", "face": "C54-TiSi₂(111)", "about": "Part of a network of reactions for the thermal atomic layer deposition of TiSi2 on itself. The slab was cut from the crystal at rev-vdW-DF2's lattice (a = 4.805, b = 8.267, c = 8.541 Å), and is 6.9 Å thick, with its lowest 42% of atoms held and Si outermost. In rev-vdW-DF2 it had the lowest surface energy of 26 endings of 9 low-index faces that aren't polar, each in its smallest cell, at chemical potentials midway between those of the film's equilibria with its two neighbouring solids. In rev-vdW-DF2's tests of this slab with Cl, CO and an adatom, a finer k-mesh than the energies' moved an energy of adsorption by up to 0.01 eV (1.1%), a wider cell (where the site was the same) by 0.006 eV (0.5%), and more held layers by 0.04 eV (3.5%), where the percentages are of those energies' mean size. The film is taken to be this form of the crystal, though it may grow in another, or be amorphous.", "method": "Plane-wave PAW DFT in our DFT code. rev-vdW-DF2 made the structures and vibrations, from starts that learned potentials proposed, and r²SCAN+rVV10, optB88-vdW and RPBE are single points on those structures. optB88-vdW is close kin to rev-vdW-DF2, so their agreement shows little. RPBE has no dispersion, so it binds large fragments too weakly, to the slab and to each other. A star marks what is adsorbed. Energies are electronic, with no zero-point energy unless they say so. PET-MAD ran with D3 dispersion. The slab is Ti24Si48, with its lowest 30 atoms held, in a cell of 1.36 nm² by 27.5 Å, with a dipole correction. Its k-mesh is 2×2 shifted for structures and 3×3 for energies, which are extrapolated from a Gaussian smearing of 0.2 eV. Each energy had a search for lower electronic states. rev-vdW-DF2's also tested for a magnet, and the other methods have spin only where it found one. In a bond or a structure the slab's atoms are marked (s) and the layer's (l), and z is from the slab's highest atom under the layer alone. Atoms count as bonded within 1.22 times the sum of their covalent radii plus 0.1 Å, and hollows of different stacking aren't told apart. Wavenumbers are with the slab held still, so by the reduced mass the stretch of a bond to one of its atoms is too low, by up to about half where that atom is much the lighter. The layer is held still too, so the stretch of a heavy atom's bond to one of its light atoms can be several times too low. The layer serves as the surface. Its atoms stay near their places in the lowest arrangement found in which all touch the slab, and none of the slab's moves by over about 1.8 Å. Each energy is taken against that layer alone. Whatever the equation names is added to the whole layer. Whether such a layer would form, or last at a process's temperature, isn't tested here. Each reactant and product is at its lowest found, in a cell of its own with the whole layer. But SiH3Cl* was sought by landing the free molecule, so a lower form may lie behind a barrier. A path may pass through such a form, and the values still count from the given one.", "the_layer_alone_in_rev-vdW-DF2": {"copies_by_their_bonds": {"Ti to 2 Si": 6, "Ti to 1 Si": 6, "Ti to 4 Si and 2 Ti": 6, "Ti to 3 Si and 1 Ti": 6}, "contacts_of_bonding_length_between_copies": {"Ti–Ti": 78}, "it_rebuilds_the_face": "It moves atoms of the slab by up to about 0.9 Å."}, "search": "The learned potential PET-MAD began 18 scans and 40 guesses with the bonds half made, and refined the lowest. DFT tried 3 of its lowest paths, and a lower one may exist. Moves between sites are taken to be faster than the step.", "known_errors": ["Against 15 barriers of small molecules on Ru, Rh, Ir and NiAl, derived from measurements (three are those of functionals that match molecular beams, one of them RPBE), the mean absolute error was 0.41 eV (46% of the mean size) in rev-vdW-DF2, 0.50 (55%) in r²SCAN+rVV10, 0.35 (39%) in optB88-vdW and 0.16 (18%) in RPBE. On average rev-vdW-DF2 put the 7 from the gas 0.56 eV (77%) too low, the 5 splittings on the surface 0.29 eV (31%) too low and the 3 recombinations 0.28 eV (22%) too high. In rev-vdW-DF2, 29 differences between them of over 0.2 eV (0.87 on average) were 58% off, and 86% had the right sign. So rev-vdW-DF2 missed our pass mark (0.2 eV and 25%, with differences under 50% off and 85% right in sign). RPBE met it. Trends between faces are barely tested. No measured case had a halogen, a precursor or a large ligand, or was on Mo or a silicide.", "That check is of clean faces. Among spectators only two values were checked, water's binding among O on Ru and CO's barrier to burning among O on Rh (with 0.44 of a layer, against the measured 0.5), and the mean absolute error was 0.18 eV (20% of the mean size) in rev-vdW-DF2, 0.33 (37%) in r²SCAN+rVV10, 0.18 (21%) in optB88-vdW and 0.27 (30%) in RPBE. These are too few for a pass.", "A lower arrangement may exist. A fragment that is no step's reactant has seldom had such a start.", "Of 161 random states and tops on covered faces, a search twice as long from another seed found one lower by over 0.1 eV for 29 (18%), by 1.12 eV at most, and only a higher one for 25. It found one for 1 of the 2 that had none.", "In 14 random cases with no spin in the narrower cells, VASP's r²SCAN+rVV10 gave the saddles' heights over their two ends within 0.008 eV of this program's on average (1.0% of their mean size), and 0.04 eV at worst."], "outcome": "On the lowest proposed path DFT couldn't converge this step's saddle, so the barrier is only an estimate, which may be too high or too low. The top is no stationary point: DFT relaxed it with its reacting coordinates held where PET-MAD's path was highest, and with springs on any other bond within the adsorbate that was about to part. ", "in_rev-vdW-DF2": {"apart": {"H*": "H to 3 Ti", "SiH2Cl*": "Si to 4 Ti; H to 1 Ti; Cl to 1 Ti"}, "at_the_top": {"bonds_to_the_slab_Å": {"Cl5–Ti(l)": [2.62]}, "own_bonds_Å": {"Si1–H2": 1.49, "Si1–H3": 1.49, "Si1–H4": 1.48, "Si1–Cl5": 2.12}, "bader_charge_e": -0.12, "bader_charges_e": {"Si1": 2.64, "H2": -0.64, "H3": -0.67, "H4": -0.65, "Cl5": -0.8}, "work_function_eV": {"the_layer_alone": 3.52, "with_it": 3.16}, "moment_of_the_cell_μB": {"the_layer_alone": 4.54, "with_it": 1.49}, "wavenumbers_cm-1": "128i 14 24 32 62 132 449 578 601 844 883 899 2152 2196 2241", "sum_of_the_atoms_moments_without_their_signs_μB": {"about": "Some moments are opposed, so a change in the cell's moment may be one of their order.", "the_layer_alone": 5.0, "with_it": 4.8}, "structure_Å": "Si1 0.00 0.00 5.78; H2 -1.27 -0.45 6.40; H3 -0.20 0.93 4.64; H4 0.95 0.51 6.79; Cl5 0.92 -1.75 5.00; Ti(l) 0.39 -1.60 2.44"}}, "notes": ["SiH3Cl* has no energy on this layer, as no state was found in which both stay whole.", "On the clean face's lowest proposed path DFT found no saddle, as it only falls towards the products, so there is no top to compare.", "Past the top further bonds part, to give Cl* + 3 H* + Si*, so the path doesn't end at the equation's products."], "doubts": ["Some of these results are doubtful; see the notes after them."], "notes_on_the_results": {"doubts": ["H* had the program's warning on its electronic state: changed order.", "SiH2Cl* had the program's warning on its electronic state: changed order.", "In rev-vdW-DF2 2 of 3 starts of SiH2Cl* didn't stay as they were. The lowest of those became Cl* + 2 H* + Si*, 3.04 eV below the given state, which may be short-lived.", "The top had the program's warning on its electronic state: changed order."]}, "run_times": ["a search for a fragment's layers with the learned potential PET-MAD (104 atoms): 3,936 s on 16 vCPUs (AMD EPYC).", "anneals by molecular dynamics, and relaxations with a learned potential, and not DFT (96 atoms): 111 s on one shared H100.", "relaxations with a learned potential, and not DFT (96 atoms): 1 s on one shared H100.", "rev-vdW-DF2 relaxation of a slab in our DFT code, 4 runs (96 atoms): 233 to 412 s each on 16 vCPUs (AMD EPYC).", "rev-vdW-DF2 single point on a slab in our DFT code, with a search for lower electronic states, 3 runs (96 atoms): 186 to 1,286 s each on 16 vCPUs (AMD EPYC).", "a search for a fragment's poses with the learned potential PET-MAD (101 atoms): 419 s on 16 vCPUs (AMD EPYC).", "a search for a step's saddles with the learned potential PET-MAD (101 atoms): 1,909 s on 16 vCPUs (Intel Xeon).", "rev-vdW-DF2 search for a saddle and its ends in our DFT code, with the learned potential PET-MAD choosing the steps (101 atoms): 12,474 s on 16 vCPUs (AMD EPYC).", "r²SCAN+rVV10 single point on a slab in our DFT code, with a search for lower electronic states (96 atoms): 538 s on 16 vCPUs (AMD EPYC).", "optB88-vdW single point on a slab in our DFT code, with a search for lower electronic states (96 atoms): 367 s on 16 vCPUs (AMD EPYC).", "RPBE single point on a slab in our DFT code, with a search for lower electronic states (96 atoms): 251 s on 16 vCPUs (AMD EPYC).", "rev-vdW-DF2 single point on a slab in our DFT code, with a search for lower electronic states (101 atoms): 949 s on 32 vCPUs (AMD EPYC).", "r²SCAN+rVV10 single point on a slab in our DFT code, with a search for lower electronic states (101 atoms): 358 s on 32 vCPUs (AMD EPYC).", "optB88-vdW single point on a slab in our DFT code, with a search for lower electronic states (101 atoms): 263 s on 32 vCPUs (AMD EPYC).", "RPBE single point on a slab in our DFT code, with a search for lower electronic states (101 atoms): 142 s on 32 vCPUs (AMD EPYC).", "rev-vdW-DF2 force constants of an adsorbate by finite differences in our DFT code (101 atoms): 1,851 s on 16 vCPUs (AMD EPYC)."]}